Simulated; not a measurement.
{"material": "amorphous Al₀.₇Ga₀.₃O₁.₀₉N₀.₂₇ on InAs", "family": "amorphous insulators on silicon, germanium and other cubic channels", "design": {"channel": "InAs", "host": "Al", "guest": "Ga", "share": 0.3, "nitrogen": 0.2}, "what": "one periodic stack of amorphous Al₀.₇Ga₀.₃O₁.₀₉N₀.₂₇ and InAs(001), with two interfaces", "formula": "Al56Ga24In48As40N24O96", "method": "A stack is periodic, with two abrupt interfaces on InAs(001), and has no native oxide, interlayer, hydrogen or fixed charge. Both of the channel's faces end in In. The insulator has just enough extra anions to take the electrons of the faces' cut bonds. The insulator was melted and quenched between the faces by the learned potential PET-MAD, with every mass set to 25 u, under restraints that keep the channel whole, its back bonds free of anions, the anions apart and the film unpolarised. Then r²SCAN relaxed it for up to about eight steps at one k-point, with the channel's inner planes held, and lined up the two sides by the potentials at their atoms. The insulator's edges are medians over 6 cells of the glass alone, which PET-MAD quenched and r²SCAN relaxed. They are from PBE0 with 1/ε∞ of exact exchange, in one snapshot of PET-MAD's zero-point and 300 K vibrations. The channel's edges are HSE06's at r²SCAN's lattice, with the valence edge raised as spin–orbit coupling raises r²SCAN's. The code is our DFT code, but for the channel's lattice and spin–orbit shift and the glass's ε∞, which are VASP's.", "check_against_measurements": {"summary": "This method failed its check, against internal photoemission from one group on 12 channels and photoemission from seven groups on silicon. Between channels, a change in the insulator's conduction edge over the channel's valence edge was 0.68 eV off (root mean square), where 0.5 was allowed and predicting no change gives 0.70. A change of insulator was 0.69 eV off for electrons, against 0.64, and 0.87 for holes, against 0.92. Without silica, both were about twice as far off as predicting no change. Against internal photoemission, the conduction edges of insulators other than silica lay 0.5 eV too low on silicon, on average, and 0.5 eV too high on germanium. Barriers for holes were 0.7 eV too high on average, and Al₂O₃'s and HfO₂'s on silicon 0.9 to 2.3 eV too high. Nine of the alloy channels weren't compared, SiGe among them. The channel's gap, which the barrier for electrons subtracts, is unchecked, as are the density, the permittivity and the bonds.", "properties": {}}, "caveats": ["The potential feels no long-range field, and it sets where the ions near the interface end up, and so the interface's dipole. Melting eight pairs again in r²SCAN moved their mean barriers by up to 0.7 eV, and the standard errors leave that out.", "A stack has a gap if r²SCAN gives it over 0.3 eV at its one k-point. The others are averaged in, and the mean is unsound if they are the majority.", "By our own rule, a cell is partly crystallised if its cations' strongest Bragg peak is over half a perfect crystal's. Glassy ones have 0.15 to 0.4 of it, and some lie between.", "The hybrid's gaps of these glasses can miss those of real films by about 2 eV either way. Silica's is 9.9 eV against a measured 8.9 (Afanas'ev and Stesmans, 2000)."], "against_photoemission": "This very pair wasn't compared. In the check's Al₂O₃ on InAs, the insulator's conduction edge over the channel's valence edge is 0.26 eV above one group's measured value, and the barrier for holes is 0.80 eV above what follows from that group's gap of the insulator. Nitrogen moves the valence edge, and this design may miss by another amount.", "this_stack": {"electron_barrier_ev": 2.72, "hole_barrier_ev": 1.974, "r2scan_gap_at_one_k_point_ev": 0.849}, "mean_of_all_stacks": {"electron_barrier_ev": 2.385, "hole_barrier_ev": 2.309, "percent_with_a_gap": 100.0}, "partly_crystallised": false, "strongest_bragg_peak_of_the_cations": 0.166, "mean_atom_of_the_channel_faces": {"bonds_to_insulator_anions": 2.188, "bonds_to_insulator_cations": 0.438, "bonds_along_the_face": 0.0, "share_with_under_four_bonds": 0.125}, "largest_force_left_ev_angstrom": 0.122, "quench_ps": 13.8, "structure_from_learned_potential": {"lattice_angstrom": [[12.219, 0.0, 0.0], [0.0, 12.219, 0.0], [0.0, 0.0, 33.436]], "sites_fractional": [["In", 0.9606, 0.9972, 0.4485], ["In", 0.259, 0.2567, 0.474], ["In", 0.0135, 0.5067, 0.4501], ["In", 0.2231, 0.7284, 0.4555], ["In", 0.5625, 0.07, 0.4672], ["In", 0.7667, 0.2849, 0.4599], ["In", 0.4773, 0.4774, 0.4411], ["In", 0.7547, 0.7716, 0.4571], ["As", 0.1424, 0.368, 0.4137], ["As", 0.3821, 0.1291, 0.4221], ["As", 0.117, 0.8785, 0.4122], ["As", 0.3699, 0.6345, 0.4089], ["As", 0.6363, 0.3783, 0.4074], ["As", 0.8696, 0.1471, 0.4067], ["As", 0.622, 0.8952, 0.416], ["As", 0.8769, 0.636, 0.4116], ["In", 0.0107, 0.2561, 0.3648], ["In", 0.2547, 0.0035, 0.3693], ["In", 0.0018, 0.7539, 0.3642], ["In", 0.2491, 0.498, 0.3644], ["In", 0.4951, 0.2451, 0.3668], ["In", 0.751, 0.0036, 0.3655], ["In", 0.5089, 0.7626, 0.3665], ["In", 0.759, 0.5107, 0.364], ["As", 0.125, 0.125, 0.3198], ["As", 0.375, 0.375, 0.3198], ["As", 0.125, 0.625, 0.3198], ["As", 0.375, 0.875, 0.3198], ["As", 0.625, 0.125, 0.3198], ["As", 0.875, 0.375, 0.3198], ["As", 0.625, 0.625, 0.3198], ["As", 0.875, 0.875, 0.3198], ["In", 0.0, 0.0, 0.2741], ["In", 0.25, 0.25, 0.2741], ["In", 0.0, 0.5, 0.2741], ["In", 0.25, 0.75, 0.2741], ["In", 0.5, 0.0, 0.2741], ["In", 0.75, 0.25, 0.2741], ["In", 0.5, 0.5, 0.2741], ["In", 0.75, 0.75, 0.2741], ["As", 0.125, 0.375, 0.2284], ["As", 0.375, 0.125, 0.2284], ["As", 0.125, 0.875, 0.2284], ["As", 0.375, 0.625, 0.2284], ["As", 0.625, 0.375, 0.2284], ["As", 0.875, 0.125, 0.2284], ["As", 0.625, 0.875, 0.2284], ["As", 0.875, 0.625, 0.2284], ["In", 0.0, 0.25, 0.1827], ["In", 0.25, 0.0, 0.1827], ["In", 0.0, 0.75, 0.1827], ["In", 0.25, 0.5, 0.1827], ["In", 0.5, 0.25, 0.1827], ["In", 0.75, 0.0, 0.1827], ["In", 0.5, 0.75, 0.1827], ["In", 0.75, 0.5, 0.1827], ["As", 0.125, 0.125, 0.137], ["As", 0.375, 0.375, 0.137], ["As", 0.125, 0.625, 0.137], ["As", 0.375, 0.875, 0.137], ["As", 0.625, 0.125, 0.137], ["As", 0.875, 0.375, 0.137], ["As", 0.625, 0.625, 0.137], ["As", 0.875, 0.875, 0.137], ["In", 0.9912, 0.0092, 0.0948], ["In", 0.2523, 0.249, 0.0896], ["In", 1.0, 0.5036, 0.0921], ["In", 0.2468, 0.7498, 0.0909], ["In", 0.4877, 0.0136, 0.091], ["In", 0.7399, 0.2586, 0.0895], ["In", 0.4964, 0.4997, 0.0883], ["In", 0.744, 0.7532, 0.0911], ["As", 0.1316, 0.3859, 0.0464], ["As", 0.3721, 0.1334, 0.0358], ["As", 0.0999, 0.8708, 0.051], ["As", 0.3713, 0.6355, 0.0393], ["As", 0.5967, 0.3588, 0.0401], ["As", 0.8897, 0.1469, 0.0477], ["As", 0.6148, 0.8876, 0.0492], ["As", 0.8702, 0.6234, 0.0465], ["In", 0.9851, 0.3029, 0.9987], ["In", 0.2296, 0.9902, 0.0091], ["In", 0.9535, 0.7814, 0.0025], ["In", 0.236, 0.5172, 0.9948], ["In", 0.4855, 0.2324, 0.9641], ["In", 0.7599, 0.0116, 0.0143], ["In", 0.5131, 0.7586, 0.9982], ["In", 0.7344, 0.4947, 0.0086], ["O", 0.9073, 0.7053, 0.5445], ["N", 0.4781, 0.2079, 0.7296], ["Al", 0.3877, 0.1334, 0.8911], ["Ga", 0.0434, 0.618, 0.927], ["Al", 0.9315, 0.9254, 0.5292], ["O", 0.7143, 0.3695, 0.6035], ["N", 0.4779, 0.9752, 0.7078], ["O", 0.826, 0.8765, 0.9819], ["O", 0.5218, 0.5949, 0.9226], ["O", 0.9293, 0.3569, 0.6255], ["Al", 0.7023, 0.8629, 0.7771], ["N", 0.5216, 0.7661, 0.8531], ["O", 0.3265, 0.2324, 0.9228], ["O", 0.0487, 0.8033, 0.7851], ["O", 0.453, 0.4614, 0.8588], ["Ga", 0.1926, 0.5585, 0.5418], ["Ga", 0.9709, 0.6997, 0.5978], ["Al", 0.9377, 0.3932, 0.7769], ["O", 0.8308, 0.8428, 0.7512], ["O", 0.1676, 0.3263, 0.6171], ["O", 0.0592, 0.8533, 0.5194], ["Al", 0.7596, 0.9074, 0.9346], ["Ga", 0.5669, 0.9199, 0.6681], ["Ga", 0.7607, 0.8476, 0.628], ["Ga", 0.0839, 0.1201, 0.5404], ["N", 0.3945, 0.6171, 0.7872], ["Al", 0.8693, 0.4796, 0.8717], ["O", 0.296, 0.4424, 0.5536], ["O", 0.6461, 0.9392, 0.8994], ["Al", 0.4088, 0.3623, 0.5326], ["Al", 0.1946, 0.7156, 0.6089], ["O", 0.5349, 0.3872, 0.6714], ["O", 0.698, 0.6779, 0.5019], ["O", 0.8287, 0.3404, 0.982], ["O", 0.3584, 0.3816, 0.7857], ["Al", 0.57, 0.7874, 0.5923], ["O", 0.0862, 0.5438, 0.9692], ["Ga", 0.202, 0.8897, 0.5318], ["O", 0.394, 0.5227, 0.6304], ["Al", 0.0781, 0.4655, 0.614], ["O", 0.0792, 0.4349, 0.5577], ["Al", 0.2441, 0.9102, 0.8524], ["O", 0.1921, 0.5631, 0.6061], ["Al", 0.1243, 0.892, 0.6653], ["Al", 0.8277, 0.4781, 0.6112], ["Al", 0.4852, 0.244, 0.6737], ["Ga", 0.6046, 0.4601, 0.8431], ["Al", 0.3597, 0.4985, 0.8168], ["Al", 0.966, 0.7859, 0.7452], ["N", 0.7282, 0.7449, 0.9125], ["O", 0.0054, 0.1454, 0.889], ["O", 0.4584, 0.8262, 0.9428], ["O", 0.4077, 0.0227, 0.5927], ["Al", 0.0354, 0.7105, 0.5196], ["O", 0.2832, 0.8104, 0.7399], ["O", 0.8776, 0.2518, 0.7873], ["O", 0.2792, 0.1861, 0.7762], ["O", 0.4696, 0.8168, 0.6344], ["Al", 0.7788, 0.9932, 0.8519], ["Al", 0.9238, 0.1131, 0.7795], ["Al", 0.6318, 0.7177, 0.713], ["O", 0.8645, 0.8839, 0.4844], ["O", 0.8307, 0.1273, 0.6248], ["O", 0.2434, 0.2921, 0.7112], ["O", 0.2164, 0.9612, 0.8024], ["Al", 0.6308, 0.0815, 0.9157], ["O", 0.4593, 0.1831, 0.852], ["O", 0.5057, 0.8541, 0.5528], ["O", 0.1165, 0.689, 0.5619], ["Ga", 0.1049, 0.4314, 0.8325], ["Ga", 0.3011, 0.6381, 0.7446], ["O", 0.2947, 0.8213, 0.8936], ["Ga", 0.9859, 0.337, 0.5233], ["Al", 0.6817, 0.1007, 0.6259], ["Al", 0.7356, 0.2901, 0.7848], ["O", 0.3497, 0.6313, 0.5439], ["Al", 0.2639, 0.5447, 0.6561], ["O", 0.259, 0.0443, 0.7242], ["Al", 0.6474, 0.8174, 0.8713], ["Ga", 0.4409, 0.7325, 0.8974], ["O", 0.5997, 0.7658, 0.763], ["O", 0.7153, 0.6073, 0.7291], ["N", 0.2727, 0.925, 0.6597], ["O", 0.0618, 0.1057, 0.7606], ["O", 0.5135, 0.6531, 0.5959], ["N", 0.9407, 0.4491, 0.7226], ["Ga", 0.4969, 0.3166, 0.771], ["Al", 0.4218, 0.5452, 0.5788], ["Ga", 0.2362, 0.0762, 0.6578], ["N", 0.1143, 0.6109, 0.4892], ["Al", 0.9545, 0.7786, 0.6687], ["O", 0.707, 0.7663, 0.5816], ["Al", 0.4402, 0.6682, 0.6437], ["Al", 0.5758, 0.0766, 0.7314], ["Al", 0.0174, 0.2772, 0.9029], ["N", 0.3008, 0.8354, 0.4953], ["O", 0.3227, 0.0111, 0.8811], ["Ga", 0.3877, 0.7743, 0.5338], ["Ga", 0.2222, 0.3263, 0.7664], ["N", 0.1278, 0.478, 0.6706], ["O", 0.6832, 0.0692, 0.6849], ["O", 0.0294, 0.2546, 0.6865], ["Ga", 0.9881, 0.0069, 0.8746], ["N", 0.1212, 0.2577, 0.5204], ["Al", 0.1489, 0.8306, 0.919], ["O", 0.0957, 0.288, 0.9492], ["O", 0.6699, 0.9878, 0.7564], ["N", 0.3327, 0.2387, 0.5447], ["O", 0.7201, 0.874, 0.8288], ["N", 0.9508, 0.6693, 0.7078], ["O", 0.3529, 0.1725, 0.6656], ["N", 0.0732, 0.7808, 0.6321], ["O", 0.3986, 0.3772, 0.4808], ["Al", 0.7191, 0.203, 0.5354], ["O", 0.6979, 0.1116, 0.8653], ["O", 0.7853, 0.2898, 0.6837], ["O", 0.7172, 0.0418, 0.9556], ["O", 0.878, 0.9252, 0.6577], ["O", 0.6012, 0.2162, 0.6442], ["Al", 0.6742, 0.3535, 0.654], ["O", 0.2941, 0.6938, 0.6497], ["O", 0.95, 0.4645, 0.8283], ["O", 0.8565, 0.7278, 0.6333], ["Al", 0.6701, 0.5156, 0.7655], ["O", 0.7265, 0.4974, 0.9464], ["O", 0.4819, 0.0771, 0.9292], ["Al", 0.0592, 0.5525, 0.7133], ["O", 0.7779, 0.4259, 0.7752], ["O", 0.9207, 0.6052, 0.8945], ["Ga", 0.0147, 0.1044, 0.7042], ["O", 0.8972, 0.0365, 0.8234], ["O", 0.0149, 0.1339, 0.5897], ["N", 0.6088, 0.322, 0.8141], ["Ga", 0.7876, 0.9469, 0.7093], ["O", 0.3106, 0.4435, 0.9394], ["N", 0.6295, 0.9538, 0.6153], ["Al", 0.5477, 0.0066, 0.5682], ["O", 0.3441, 0.5337, 0.704], ["Ga", 0.8418, 0.5618, 0.7035], ["O", 0.9092, 0.389, 0.4805], ["N", 0.6272, 0.2524, 0.9203], ["Ga", 0.5955, 0.2305, 0.8602], ["Al", 0.9442, 0.022, 0.62], ["Al", 0.3403, 0.9216, 0.711], ["Al", 0.2063, 0.323, 0.5643], ["Al", 0.767, 0.1675, 0.7096], ["O", 0.905, 0.9348, 0.5797], ["O", 0.6418, 0.6535, 0.9891], ["Al", 0.2217, 0.3309, 0.9239], ["O", 0.6753, 0.3361, 0.5207], ["O", 0.243, 0.7738, 0.8256], ["N", 0.228, 0.9155, 0.9562], ["N", 0.8682, 0.9193, 0.8925], ["Al", 0.3577, 0.901, 0.6164], ["O", 0.2764, 0.8255, 0.5814], ["O", 0.5268, 0.6398, 0.6868], ["N", 0.6883, 0.8297, 0.6829], ["Ga", 0.5136, 0.6954, 0.8045], ["O", 0.4775, 0.0546, 0.523], ["O", 0.8647, 0.2583, 0.5501], ["O", 0.649, 0.124, 0.5718], ["O", 0.7546, 0.5378, 0.5674], ["O", 0.9567, 0.5508, 0.609], ["O", 0.2158, 0.0364, 0.5447], ["Al", 0.1958, 0.0729, 0.7725], ["O", 0.5116, 0.4445, 0.5571], ["Al", 0.3319, 0.1762, 0.7238], ["O", 0.6819, 0.1996, 0.7496], ["Al", 0.1863, 0.8224, 0.781], ["O", 0.7702, 0.4894, 0.6602], ["Al", 0.4857, 0.5001, 0.7008], ["O", 0.0357, 0.862, 0.7059], ["O", 0.0064, 0.7695, 0.9419], ["O", 0.8983, 0.3615, 0.9026], ["O", 0.1113, 0.9192, 0.8776], ["O", 0.131, 0.3551, 0.8809], ["Al", 0.763, 0.6721, 0.547], ["N", 0.0804, 0.041, 0.6582], ["N", 0.8757, 0.0782, 0.7265], ["O", 0.5523, 0.4506, 0.7451], ["O", 0.9845, 0.0499, 0.509], ["Al", 0.66, 0.6232, 0.9377], ["Al", 0.9075, 0.2295, 0.5992], ["O", 0.3381, 0.6229, 0.8902], ["Al", 0.3539, 0.9249, 0.926], ["O", 0.1329, 0.6935, 0.8937], ["Ga", 0.8793, 0.7598, 0.9004], ["Al", 0.9191, 0.3501, 0.6817], ["Al", 0.2329, 0.6638, 0.8582], ["N", 0.7109, 0.1359, 0.4867], ["O", 0.6239, 0.578, 0.8094], ["O", 0.2227, 0.529, 0.836], ["N", 0.0901, 0.3664, 0.7838], ["Al", 0.1523, 0.3296, 0.6722], ["O", 0.7286, 0.4579, 0.8722], ["Al", 0.355, 0.0942, 0.5489], ["Al", 0.4112, 0.5116, 0.9072], ["O", 0.1567, 0.614, 0.7441], ["Ga", 0.7546, 0.3514, 0.9311], ["Al", 0.6586, 0.4281, 0.5592]]}, "structure_after_r2scan": {"lattice_angstrom": [[12.219, 0.0, 0.0], [0.0, 12.219, 0.0], [0.0, 0.0, 33.436]], "sites_fractional": [["In", 0.9621, 0.9908, 0.4498], ["In", 0.268, 0.2417, 0.4749], ["In", 0.021, 0.4958, 0.4508], ["In", 0.2307, 0.7181, 0.4561], ["In", 0.5715, 0.0605, 0.4682], ["In", 0.7721, 0.2771, 0.4613], ["In", 0.4811, 0.4726, 0.4436], ["In", 0.7617, 0.7613, 0.4584], ["As", 0.149, 0.3595, 0.4136], ["As", 0.3881, 0.1199, 0.4222], ["As", 0.121, 0.8729, 0.4139], ["As", 0.375, 0.6268, 0.4086], ["As", 0.6401, 0.3745, 0.4092], ["As", 0.8749, 0.1425, 0.4071], ["As", 0.6274, 0.8869, 0.4173], ["As", 0.8834, 0.6275, 0.4125], ["In", 0.0117, 0.2561, 0.365], ["In", 0.254, 0.0011, 0.3699], ["In", 0.0025, 0.753, 0.3651], ["In", 0.248, 0.4958, 0.3647], ["In", 0.496, 0.2449, 0.368], ["In", 0.7513, 0.0019, 0.3664], ["In", 0.5096, 0.761, 0.3671], ["In", 0.758, 0.5087, 0.3649], ["As", 0.125, 0.125, 0.3198], ["As", 0.375, 0.375, 0.3198], ["As", 0.125, 0.625, 0.3198], ["As", 0.375, 0.875, 0.3198], ["As", 0.625, 0.125, 0.3198], ["As", 0.875, 0.375, 0.3198], ["As", 0.625, 0.625, 0.3198], ["As", 0.875, 0.875, 0.3198], ["In", 0.0, 0.0, 0.2741], ["In", 0.25, 0.25, 0.2741], ["In", 0.0, 0.5, 0.2741], ["In", 0.25, 0.75, 0.2741], ["In", 0.5, 0.0, 0.2741], ["In", 0.75, 0.25, 0.2741], ["In", 0.5, 0.5, 0.2741], ["In", 0.75, 0.75, 0.2741], ["As", 0.125, 0.375, 0.2284], ["As", 0.375, 0.125, 0.2284], ["As", 0.125, 0.875, 0.2284], ["As", 0.375, 0.625, 0.2284], ["As", 0.625, 0.375, 0.2284], ["As", 0.875, 0.125, 0.2284], ["As", 0.625, 0.875, 0.2284], ["As", 0.875, 0.625, 0.2284], ["In", 0.0, 0.25, 0.1827], ["In", 0.25, 0.0, 0.1827], ["In", 0.0, 0.75, 0.1827], ["In", 0.25, 0.5, 0.1827], ["In", 0.5, 0.25, 0.1827], ["In", 0.75, 0.0, 0.1827], ["In", 0.5, 0.75, 0.1827], ["In", 0.75, 0.5, 0.1827], ["As", 0.125, 0.125, 0.137], ["As", 0.375, 0.375, 0.137], ["As", 0.125, 0.625, 0.137], ["As", 0.375, 0.875, 0.137], ["As", 0.625, 0.125, 0.137], ["As", 0.875, 0.375, 0.137], ["As", 0.625, 0.625, 0.137], ["As", 0.875, 0.875, 0.137], ["In", 0.9852, 0.0154, 0.094], ["In", 0.2585, 0.2403, 0.0891], ["In", 0.0037, 0.4999, 0.0922], ["In", 0.2479, 0.7484, 0.0908], ["In", 0.4912, 0.0095, 0.0899], ["In", 0.7463, 0.25, 0.0881], ["In", 0.4978, 0.4959, 0.0873], ["In", 0.7474, 0.7502, 0.0908], ["As", 0.1338, 0.3775, 0.0469], ["As", 0.375, 0.1258, 0.0338], ["As", 0.0988, 0.8699, 0.0532], ["As", 0.3718, 0.6319, 0.0389], ["As", 0.5965, 0.3491, 0.0393], ["As", 0.8996, 0.1545, 0.0442], ["As", 0.623, 0.8863, 0.048], ["As", 0.8728, 0.616, 0.0462], ["In", 0.0039, 0.3482, 0.9859], ["In", 0.2294, 0.9801, 0.0081], ["In", 0.9634, 0.7726, 0.0035], ["In", 0.2453, 0.4993, 0.9952], ["In", 0.5024, 0.2239, 0.9634], ["In", 0.7754, 0.0083, 0.0143], ["In", 0.5211, 0.7501, 1.0], ["In", 0.7384, 0.4831, 0.0084], ["O", 0.9196, 0.6873, 0.545], ["N", 0.493, 0.1892, 0.7294], ["Al", 0.4075, 0.1085, 0.8932], ["Ga", 0.0452, 0.5956, 0.9264], ["Al", 0.9454, 0.9092, 0.5296], ["O", 0.7273, 0.3512, 0.6038], ["N", 0.4908, 0.9571, 0.7085], ["O", 0.8372, 0.8678, 0.9832], ["O", 0.5325, 0.5815, 0.9238], ["O", 0.9422, 0.3379, 0.6258], ["Al", 0.7173, 0.8445, 0.7783], ["N", 0.5321, 0.7525, 0.8539], ["O", 0.3465, 0.2156, 0.9218], ["O", 0.0638, 0.7839, 0.7856], ["O", 0.4695, 0.4412, 0.8601], ["Ga", 0.2053, 0.5423, 0.5421], ["Ga", 0.9844, 0.6809, 0.5985], ["Al", 0.9528, 0.3732, 0.7766], ["O", 0.8451, 0.8227, 0.7526], ["O", 0.1817, 0.309, 0.6171], ["O", 0.0718, 0.8364, 0.519], ["Al", 0.7735, 0.8973, 0.9354], ["Ga", 0.5805, 0.9013, 0.6691], ["Ga", 0.7737, 0.827, 0.6295], ["Ga", 0.0973, 0.104, 0.541], ["N", 0.4122, 0.5979, 0.7879], ["Al", 0.887, 0.4588, 0.8711], ["O", 0.3083, 0.4256, 0.5531], ["O", 0.6584, 0.9285, 0.9012], ["Al", 0.4205, 0.3449, 0.5327], ["Al", 0.2086, 0.6975, 0.6096], ["O", 0.5494, 0.3677, 0.6721], ["O", 0.7095, 0.6622, 0.5024], ["O", 0.8384, 0.3374, 0.9807], ["O", 0.3737, 0.3634, 0.7864], ["Al", 0.5832, 0.7708, 0.5926], ["O", 0.0868, 0.5063, 0.9658], ["Ga", 0.2144, 0.873, 0.5327], ["O", 0.4081, 0.504, 0.6301], ["Al", 0.0928, 0.4478, 0.6145], ["O", 0.0929, 0.4174, 0.558], ["Al", 0.2561, 0.8893, 0.8538], ["O", 0.2063, 0.5455, 0.6063], ["Al", 0.1381, 0.872, 0.6662], ["Al", 0.8411, 0.4599, 0.6117], ["Al", 0.4995, 0.2245, 0.6737], ["Ga", 0.6209, 0.4376, 0.8442], ["Al", 0.3756, 0.4802, 0.8176], ["Al", 0.9804, 0.7662, 0.746], ["N", 0.7369, 0.7346, 0.9139], ["O", 0.0278, 0.1269, 0.8862], ["O", 0.4639, 0.8084, 0.9435], ["O", 0.4206, 0.0036, 0.5932], ["Al", 0.0478, 0.6936, 0.5204], ["O", 0.2975, 0.7912, 0.741], ["O", 0.8926, 0.2318, 0.7872], ["O", 0.2949, 0.1669, 0.7763], ["O", 0.4838, 0.7982, 0.6349], ["Al", 0.7933, 0.9777, 0.8524], ["Al", 0.9387, 0.0931, 0.7795], ["Al", 0.6466, 0.6981, 0.7139], ["O", 0.8722, 0.8729, 0.4855], ["O", 0.8451, 0.1078, 0.6251], ["O", 0.2586, 0.2727, 0.7112], ["O", 0.2316, 0.9434, 0.804], ["Al", 0.6491, 0.0723, 0.9165], ["O", 0.4779, 0.1493, 0.8522], ["O", 0.5199, 0.8371, 0.5527], ["O", 0.1296, 0.6723, 0.5625], ["Ga", 0.1219, 0.4127, 0.8311], ["Ga", 0.3166, 0.617, 0.7457], ["O", 0.2983, 0.7957, 0.8948], ["Ga", 0.9981, 0.3211, 0.5235], ["Al", 0.6962, 0.0808, 0.6264], ["Al", 0.7505, 0.2705, 0.7852], ["O", 0.3629, 0.6143, 0.5431], ["Al", 0.2787, 0.5256, 0.6566], ["O", 0.272, 0.0252, 0.7245], ["Al", 0.656, 0.8073, 0.8728], ["Ga", 0.4533, 0.7131, 0.898], ["O", 0.616, 0.7459, 0.7642], ["O", 0.7297, 0.5877, 0.7303], ["N", 0.2865, 0.905, 0.6604], ["O", 0.0765, 0.0854, 0.7609], ["O", 0.5255, 0.6364, 0.5955], ["N", 0.9546, 0.4296, 0.7226], ["Ga", 0.5114, 0.2984, 0.7706], ["Al", 0.4342, 0.5282, 0.5785], ["Ga", 0.2496, 0.056, 0.6589], ["N", 0.1259, 0.5955, 0.4893], ["Al", 0.9681, 0.7587, 0.6696], ["O", 0.7202, 0.7479, 0.5825], ["Al", 0.4548, 0.649, 0.644], ["Al", 0.5895, 0.0571, 0.732], ["Al", 0.04, 0.2578, 0.901], ["N", 0.3136, 0.8208, 0.4958], ["O", 0.3366, 0.9869, 0.8853], ["Ga", 0.4005, 0.7581, 0.5342], ["Ga", 0.2382, 0.3072, 0.7664], ["N", 0.1423, 0.4593, 0.671], ["O", 0.6967, 0.0497, 0.6853], ["O", 0.0443, 0.235, 0.6864], ["Ga", 0.0019, 0.9879, 0.874], ["N", 0.1327, 0.2412, 0.52], ["Al", 0.1524, 0.8057, 0.9195], ["O", 0.1173, 0.2703, 0.9476], ["O", 0.6839, 0.9677, 0.7566], ["N", 0.3445, 0.2218, 0.5452], ["O", 0.7311, 0.8594, 0.8301], ["N", 0.9648, 0.6496, 0.7087], ["O", 0.3671, 0.153, 0.6656], ["N", 0.0867, 0.7613, 0.633], ["O", 0.4066, 0.3622, 0.4808], ["Al", 0.7331, 0.1853, 0.5359], ["O", 0.7168, 0.098, 0.8658], ["O", 0.7993, 0.2699, 0.6842], ["O", 0.7405, 0.0356, 0.9548], ["O", 0.8911, 0.9055, 0.6581], ["O", 0.6153, 0.197, 0.6441], ["Al", 0.6884, 0.3344, 0.6545], ["O", 0.3088, 0.6746, 0.6501], ["O", 0.9666, 0.4446, 0.828], ["O", 0.8703, 0.7075, 0.6342], ["Al", 0.6853, 0.4966, 0.7669], ["O", 0.7357, 0.491, 0.9458], ["O", 0.5046, 0.0695, 0.932], ["Al", 0.0738, 0.5326, 0.7142], ["O", 0.7928, 0.4064, 0.7763], ["O", 0.9256, 0.5894, 0.8928], ["Ga", 0.0291, 0.0847, 0.7043], ["O", 0.9114, 0.0171, 0.8234], ["O", 0.0296, 0.1166, 0.5905], ["N", 0.622, 0.3025, 0.814], ["Ga", 0.8012, 0.9269, 0.71], ["O", 0.3253, 0.4266, 0.9403], ["N", 0.6427, 0.9346, 0.6158], ["Al", 0.5607, 0.9884, 0.5688], ["O", 0.3599, 0.5142, 0.7043], ["Ga", 0.8554, 0.5421, 0.7041], ["O", 0.9202, 0.3771, 0.4817], ["N", 0.6405, 0.2435, 0.9193], ["Ga", 0.6086, 0.2109, 0.8595], ["Al", 0.9595, 0.0028, 0.621], ["Al", 0.354, 0.902, 0.7117], ["Al", 0.2182, 0.307, 0.5642], ["Al", 0.7808, 0.1476, 0.7101], ["O", 0.9229, 0.9165, 0.5802], ["O", 0.6482, 0.6437, 0.9907], ["Al", 0.2416, 0.3127, 0.9223], ["O", 0.6893, 0.3197, 0.5215], ["O", 0.2559, 0.7542, 0.8264], ["N", 0.2276, 0.8884, 0.9583], ["N", 0.8815, 0.9035, 0.893], ["Al", 0.3717, 0.8822, 0.6172], ["O", 0.2907, 0.8071, 0.5818], ["O", 0.5422, 0.6205, 0.687], ["N", 0.7018, 0.8103, 0.6837], ["Ga", 0.5301, 0.6767, 0.8059], ["O", 0.4898, 0.0384, 0.5239], ["O", 0.8785, 0.2391, 0.5502], ["O", 0.6643, 0.1042, 0.5719], ["O", 0.7671, 0.5205, 0.568], ["O", 0.9707, 0.5315, 0.6091], ["O", 0.2285, 0.0195, 0.5455], ["Al", 0.2106, 0.0542, 0.7732], ["O", 0.5239, 0.4274, 0.5567], ["Al", 0.3469, 0.1563, 0.7239], ["O", 0.6967, 0.1794, 0.7503], ["Al", 0.2013, 0.804, 0.7819], ["O", 0.7831, 0.47, 0.6606], ["Al", 0.5014, 0.4813, 0.7013], ["O", 0.0491, 0.8426, 0.7066], ["O", 0.0129, 0.7463, 0.9424], ["O", 0.9259, 0.3495, 0.9049], ["O", 0.1215, 0.8962, 0.8778], ["O", 0.1533, 0.3345, 0.8789], ["Al", 0.7753, 0.6547, 0.5476], ["N", 0.0941, 0.0203, 0.6586], ["N", 0.8902, 0.0581, 0.7266], ["O", 0.5679, 0.4329, 0.7457], ["O", 0.9967, 0.0349, 0.5097], ["Al", 0.6685, 0.6162, 0.9393], ["Al", 0.9212, 0.2106, 0.5995], ["O", 0.3524, 0.6023, 0.8896], ["Al", 0.3519, 0.895, 0.9284], ["O", 0.1427, 0.6663, 0.8953], ["Ga", 0.8857, 0.7443, 0.9002], ["Al", 0.9332, 0.3299, 0.6819], ["Al", 0.2448, 0.6448, 0.8594], ["N", 0.7228, 0.1227, 0.4859], ["O", 0.6418, 0.5578, 0.8118], ["O", 0.2376, 0.5117, 0.8356], ["N", 0.105, 0.3463, 0.7829], ["Al", 0.167, 0.3108, 0.6723], ["O", 0.7479, 0.424, 0.8729], ["Al", 0.3676, 0.0773, 0.55], ["Al", 0.4261, 0.4939, 0.9079], ["O", 0.1723, 0.5922, 0.745], ["Ga", 0.7629, 0.3454, 0.9292], ["Al", 0.6707, 0.4112, 0.5602]]}, "definitions": "The barrier for holes is the channel's valence edge less the insulator's, and that for electrons is the insulator's conduction edge less the channel's. By our own rule, the glass's valence edge passes over one filled level for every 20 anions, which in oxides usually puts it 0.2 to 0.7 eV under the highest, and with nitrogen can put it further. Its conduction edge passes over up to as many empty levels that are spread over fewer than ten atoms.", "run_times": ["r²SCAN and HSE06 on the channel's crystal in our DFT code (8 atoms): 52 s on 16 vCPUs (AMD EPYC).", "melt, quench and vibrations of the glass with PET-MAD, 6 runs (125 atoms): 2,751 to 3,594 s each on 4 vCPUs (AMD EPYC).", "r²SCAN relaxation of the glass in our DFT code, 6 runs (125 atoms): 115 to 671 s each on 16 vCPUs (AMD EPYC, Intel Xeon).", "levels of the glass in our DFT code, once with HSE06 and twice with dielectric-dependent PBE0, 6 runs (125 atoms): 242 to 431 s each on 16 vCPUs (AMD EPYC, Intel Xeon).", "melt and quench of the insulator on the channel with PET-MAD, 10 runs (288 atoms): 669 to 1,565 s each on 16 vCPUs (AMD EPYC, Intel Xeon).", "r²SCAN relaxation of the stack in our DFT code, 10 runs (288 atoms): 308 to 745 s each on 16 vCPUs (AMD EPYC, Intel Xeon)."]}